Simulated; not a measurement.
{"what": "Modifying a surface, as before an etch: added F, on bare CoSi₂(111), ending in a Si–Co–Si trilayer", "coverage": "1 F atom in the cell, which is 0.9 per nm², or 1/9 for each (1×1) cell of the unreconstructed face", "series": "The coverage changes, through 1, 4, 9, 14, 18 and 27 in the cell.", "method": "Plane-wave PAW DFT in our DFT code, with a smooth cutoff centred on 570 eV, a shifted 3×3 mesh, a dipole correction, and Gaussian smearing of 0.2 eV, extrapolated to zero. Slabs and gases were relaxed in r²SCAN+rVV10. RPBE and rev-vdW-DF2 are single points on the r²SCAN+rVV10 structures and lattice, and of those only rev-vdW-DF2 has dispersion. The cell keeps the untreated lattice, so a modified layer can be strained. Energies have no zero-point, thermal or spin–orbit terms, and none is a barrier. Each slab's energy had a search for lower electronic states, spin-polarised ones included. Each gas is the lowest of a few shapes, in each functional's own lowest spin, which needn't be the measured ground state.", "starting_surface": "Co₂₇Si₅₄, over 109.8 Å². The slab was cut from the bulk crystal, with 3 Si–Co–Si trilayers. The lowest is held at the bulk's places.", "search": "Basin hopping with short anneals, on the learned potentials PET-MAD-XS and PET-MAD-S (1.6), which have no spin, tried 4,966 structures, with the added atoms on the surface, in its bonds and beneath it. The lowest structures with other added elements were also tried here, first on a learned potential. The surface's own atoms could move, but none was added or lost. A structure didn't count if a molecule had come off, if two like added atoms had bonded, if one lay among the held atoms, or if it stood over 6 Å above the starting top. DFT calculated 1 of them and relaxed 1, with PET-MAD-S choosing the optimiser's steps. DFT ranked them without spin, apart from the few that had a search for lower states. The lowest in this cell needn't be the real surface's form, nor one that it can reach.", "known_errors": "This surface's values haven't been checked against measurements. On elemental metals, r²SCAN+rVV10 overbound 14 measured adatoms by a mean 12% of their bonds (0.41 eV), and RPBE erred by 5%. Against nine measured enthalpies of reactions among main-group gases, the bare electronic energies were off by a mean 2% (0.16 eV) in r²SCAN+rVV10, 8% in RPBE, 5% in rev-vdW-DF2 and 2% in HSE06. Against four of tungsten's fluorides, which also lack spin–orbit coupling, r²SCAN+rVV10 overbound by a mean 7% (0.9 eV). Removal energies haven't been checked against measurements, and aren't etch rates. They can jump by several eV between coverages, with how well the hole heals. Of about 1,600 whose remaining atoms another calculation also reached, a fifth were over 10% lower with the rest in its lowest known form. RPBE's removal energies can be far below the others'. In one test each on Si, TiN and HfO₂, relaxing the slabs in RPBE at its own volume raised them by 1, 5 and 19% (up to 0.65 eV), which closed under a fifth of that difference. A second search, twice as hard and from another seed, ended over 0.05 eV a cell above or below the first in 3 of 78 plain overlayers, and in 33 of 76 rebuilt layers. Those 33 differed by a median 3% of the mean reaction energy (0.04 eV), and four by over 10%. On the same structures and one k-point, VASP differed from our DFT code by a mean 0.7% in both 173 reaction energies (0.01 eV) and 100 removal energies (0.03 eV). ", "lowest_structure_in_r²SCAN+rVV10": "The added atoms lie on the surface, and break none of its back bonds.", "reaction_energies_eV (negative is downhill)": [{"reaction": "1/2 F₂(g) → F(surface)", "mean_from_the_starting_surface": {"r²SCAN+rVV10": -4.08, "RPBE": -3.45, "rev-vdW-DF2": -3.76}, "methods_on_its_sign": "they agree"}, {"reaction": "F(g) → F(surface)", "mean_from_the_starting_surface": {"r²SCAN+rVV10": -4.95, "RPBE": -4.43, "rev-vdW-DF2": -4.94}, "methods_on_its_sign": "they agree"}, {"reaction": "HF(g) → F(surface) + 1/2 H₂(g)", "mean_from_the_starting_surface": {"r²SCAN+rVV10": -1.27, "RPBE": -0.76, "rev-vdW-DF2": -1.05}, "methods_on_its_sign": "they agree"}], "taking_off_an_atom": {"about": "The energy to take one atom of the surface into the gas, alone or with ligands from within 5 Å. PET-MAD-S ranked up to 12 unlike atoms that have enough within that reach, mostly with only their own and the nearest others, and DFT relaxed what the easiest of those left behind. That had no further search, so each value is an upper bound on its reaction's energy in this cell. A lone atom was taken from a modified site. Bonds and moves are net changes, since a like atom can drop into the hole. Only these products were tried.", "from_the_starting_surface": [{"leaves_as": "Co(g)", "its_unpaired_electrons_in_r²SCAN+rVV10": 3, "energy_eV": {"r²SCAN+rVV10": 6.18, "RPBE": 5.77, "rev-vdW-DF2": 6.63}, "methods_on_the_sign": "they agree", "bonds_cut": {"Co–Si": 7}, "atoms_tried": 1, "largest_move_of_the_rest_Å": 0.15}]}, "the_modified_layer": {"about": "All in r²SCAN+rVV10, as means over each group. For the surface's own atoms, two numbers are the values before and after the modification. Bonds are judged by distance. A back bond joins two of the starting surface's atoms, other than H and terminal groups, and counts as broken once it's 25% longer or another atom has gone into it. ICOHP (more negative for a stronger covalent bond, and not a bond energy) and the bond order ICOBI come from our DFT code's own, still provisional projection, and compare only between bonds of the same elements. Bader's charges are left out where their basins are in doubt. Löwdin's depend on the projection, and show only trends.", "added_atoms": [{"atoms": "1 F, bonded to 1 Si", "height_over_those_Å": 1.61, "Bader_charge_e": -0.88, "Löwdin_charge_e": -0.46, "F–Si": {"length_Å": 1.607, "ICOHP_eV": -7.89, "ICOBI": 0.63}}], "lowest_and_highest_added_atom_over_the_starting_top_Å": [1.55, 1.55], "mean_distance_to_the_nearest_like_added_atom_Å": {"F": 11.26}, "the_surface's_atoms": [{"atoms": "1 Si, bonded to 1 F of the added atoms", "rise_Å": -0.06, "Bader_charge_e": [0.41, 1.18], "change_of_Löwdin_charge_e": 0.67, "back_bonds_an_atom": {"before": 3.0, "kept": 3.0}, "kept_back_bonds": {"to": "Co", "length_Å": [2.264, 2.309], "ICOHP_eV": [-2.43, -2.19], "ICOBI": [0.438, 0.356]}}], "broken_back_bonds_in_the_cell": 0}, "levels_eV": {"work_function_before_and_after": {"r²SCAN+rVV10": [5.33, 5.46], "RPBE": [5.05, 5.19], "rev-vdW-DF2": [5.3, 5.45]}, "its_change": {"r²SCAN+rVV10": 0.13, "RPBE": 0.14, "rev-vdW-DF2": 0.15}}, "other_structures": {"others_that_r²SCAN+rVV10_relaxed_to_within_0.01_to_0.2_eV_a_cell": 0}, "structure": {"about": "Relaxed in r²SCAN+rVV10, in Cartesian Å, and without its 36 deepest atoms.", "cell": [[11.259, 0.0, 0.0], [-5.629, 9.75, 0.0], [0.0, 0.0, 27.0]], "added": ["F 7.51 2.16 11.14"], "others": ["Si 1.88 5.41 9.62", "Si -3.75 8.66 9.61", "Si -1.86 5.41 9.55", "Si 0.01 8.66 9.55", "Si 3.75 8.66 9.55", "Si 0.01 2.17 9.55", "Si 5.63 5.41 9.54", "Si 3.76 2.17 9.54", "Si 7.51 2.16 9.53", "Co -5.62 9.74 8.95", "Co -3.74 6.50 8.95", "Co -1.87 9.74 8.95", "Co 0.01 6.49 8.94", "Co 3.76 6.49 8.94", "Co 1.89 3.25 8.94", "Co 1.89 9.72 8.80", "Co -1.85 3.26 8.80", "Co 5.62 3.25 8.79", "Si 9.41 1.07 8.17", "Si 5.63 1.07 8.17", "Si 7.52 4.34 8.17", "Si 5.64 7.58 8.14", "Si 1.89 1.07 8.14", "Si -1.87 7.58 8.14", "Si 1.89 7.54 8.12", "Si 0.04 4.35 8.12", "Si 3.73 4.34 8.12", "Si -5.61 9.74 6.64", "Si -3.75 6.51 6.64", "Si -1.88 9.74 6.64", "Si 0.00 6.50 6.64", "Si 1.88 3.24 6.64", "Si 3.76 6.50 6.64", "Si 1.88 9.74 6.54", "Si -1.86 3.25 6.54", "Si 5.62 3.25 6.53", "Co -1.87 7.58 5.85", "Co 1.88 1.08 5.85", "Co 5.64 7.58 5.85", "Co 9.40 1.08 5.85", "Co 5.62 1.08 5.85", "Co 7.51 4.34 5.85", "Co 0.02 4.34 5.84", "Co 1.88 7.57 5.84", "Co 3.74 4.34 5.83"]}, "run_times": ["r²SCAN+rVV10 relaxation of the starting surface in our DFT code, with other functionals' single points (81 atoms): 1,165 s on 16 vCPUs (AMD EPYC).", "r²SCAN+rVV10 relaxations of a gas in our DFT code, with other functionals' single points, 5 runs (1 to 2 atoms): 29 to 1,851 s each on 8 vCPUs (AMD EPYC).", "relaxations with the treatment undone, on the learned potential PET-MAD-S (1.6): 20 s on 32 vCPUs (Intel Xeon 6975P-C).", "r²SCAN+rVV10 relaxations of the surfaces that products leave behind, in our DFT code, with other functionals' single points (80 atoms): 651 s on 32 vCPUs (Intel Xeon).", "basin hopping on the learned potentials PET-MAD-XS and PET-MAD-S (1.6), 2 runs (82 atoms): 756 to 820 s each on 16 vCPUs (Intel Xeon).", "r²SCAN+rVV10 relaxations of a coverage's candidates in our DFT code, with other functionals' single points (82 atoms): 508 s on 32 vCPUs (AMD EPYC).", "relaxations with a learned potential, and not DFT (82 atoms): 1 s on one shared H100.", "a look for atoms to remove, on the learned potential PET-MAD-S (1.6): 3 s on 32 vCPUs (Intel Xeon)."]}